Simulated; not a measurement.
{"material": "amorphous SiO₂/largely crystalline HfO₂ with an oxide layer of 50% Ga and 50% Li", "family": "dipole layers between amorphous silica and largely crystalline hafnia", "design": {"dopant": "Li", "codopant": "Ga", "share": 50}, "added_cations_1e14_per_cm2": {"Ga": 3.63, "Li": 3.63}, "method": "Learned potentials made this structure. NEP89 quenched the two films, and PET-MAD relaxed them, and then, with every mass set to 25 u, melted the middle of the stack at 5000 K, held it at 3200 K for 4.5 ps, cooled it to 1400 K in 9 ps and then to 100 K, and relaxed it. r²SCAN at 500 eV (PAW, Γ point, dipole correction) then relaxed it for up to 12 steps, towards 0.12 eV/Å. Atoms tagged 0 stayed where the potentials put them, and those tagged 2 moved as one body. The undoped stacks' and crystalline oxides' values were calculated beforehand in the DFT code, with the same PAW files. A threshold shift is the vacuum step of a blank, which is the same stack with a layer of HfO₂, less this stack's.", "check_against_measurements": "This method missed its check: for six elements, differences between mean shifts were 0.32 V off, where 0.25 was allowed and predicting no change gives 0.44. That supports a large change's direction, and not its size. The other quantities are unchecked. No measured shift was compared for Ga. No measured shift was compared for Li.", "limits": "There is no silicon channel, gate metal or fixed charge, and the layer was put at the interface by hand. The potentials have no explicit long-range electrostatics. PET-MAD's energies favour large dipoles more than r²SCAN's do, so it probably exaggerates differences between layers. The slab's free faces can set its gap. The melt's height is fixed by an assumed volume for each oxide, which the added thickness mostly repeats.", "note": "This is one small glass. Its step scatters from glass to glass by 0.6 to 1.2 V, depending on the layer, so only the mean of many is a prediction. A state's shares are as the DFT code divides it among the atoms, and another division would give other shares.", "zero_of_the_shifts": "The blank only adds HfO₂ to HfO₂, which should shift nothing, yet its vacuum step lies 0.26 ± 0.05 V from that of the stack with no layer, for an unknown cause. So the zero of these shifts is unsure by about that much, and those from the blank were mostly more negative than the measured ones.", "threshold_shift_of_all_cells_V": {"mean": -0.603, "standard_error": 0.082, "cells": 127, "mean_from_the_stack_with_no_layer": -0.336}, "r2SCAN": {"vacuum_step_hafnia_less_silica_eV": 0.335, "slab_gap_eV": 3.472, "highest_filled_state_shares": {"Si": 0.0, "O": 0.95, "Hf": 0.05, "Ga": 0.0, "Li": 0.0}, "lowest_empty_state_shares": {"Si": 0.3, "O": 0.63, "Hf": 0.01, "Ga": 0.03, "Li": 0.03}, "threshold_shift_V": -1.936, "largest_force_left_eV_per_angstrom": 0.113, "dopants": {"Ga": {"effective_coordination_number": 3.85, "oxygen_bond_angstrom": 1.844, "share_of_its_oxygens_on_Si": 0.67, "share_of_its_oxygens_on_Hf": 0.53}, "Li": {"effective_coordination_number": 2.95, "oxygen_bond_angstrom": 2.0, "share_of_its_oxygens_on_Si": 0.69, "share_of_its_oxygens_on_Hf": 0.46}}, "Si_O_Si_bridges": 39, "oxygens_on_one_Si": 17, "O_O_bonds": 0}, "structure_from_the_learned_potentials": {"cell_angstrom": [10.5, 10.5, 28.0], "elements": "Si Si Si Si O Si O O O O O O O O Si O Si O O O O Si Si O Si O Si Si O Si O Si O O Si O O Si Si O Si O O O Si O Si O O O O O O O O Si O O O Si O O O O O O Si O O O Si O O O O Hf Hf Hf O O Hf O Hf O Hf O O Hf O O Hf Hf O O Hf Hf O O Hf Hf O O O O Hf O O Hf O Hf O O Hf O O O O O O O Hf O O O O Hf Hf O O O O O Hf Hf O O O O O O O O Hf Hf O O Ga Li O Ga Li O O O Li Li Ga Ga O O", "tags": "1011010101001010100110011001000000101001000111001101111100101101010111101222222221111221111221211111112211122121212122121112112122111222121222221111111111111111", "positions_angstrom": [[6.169, 9.577, 12.548], [0.029, 0.477, 6.18], [5.122, 0.985, 10.506], [1.874, 0.582, 9.821], [0.359, 4.674, 5.541], [9.377, 4.055, 11.053], [9.82, 3.483, 7.563], [9.207, 0.614, 12.347], [0.684, 6.24, 7.75], [7.54, 9.021, 11.912], [0.181, 1.954, 5.528], [3.672, 9.9, 7.832], [0.12, 7.319, 9.982], [10.15, 7.222, 5.552], [4.427, 3.917, 9.5], [7.643, 7.976, 5.63], [10.351, 6.001, 9.113], [6.54, 6.491, 7.428], [8.519, 3.264, 5.26], [5.788, 0.044, 9.336], [2.372, 8.057, 11.266], [5.299, 6.483, 8.44], [2.772, 0.63, 7.23], [5.764, 0.554, 11.894], [8.972, 9.732, 11.589], [7.267, 3.893, 7.482], [9.726, 9.904, 8.701], [5.24, 4.085, 14.991], [4.418, 3.445, 7.931], [9.18, 8.419, 6.056], [9.658, 9.838, 5.38], [4.358, 3.107, 6.361], [4.987, 6.878, 5.349], [2.139, 1.494, 8.459], [0.356, 8.418, 16.332], [1.559, 10.446, 6.388], [1.41, 9.599, 16.209], [0.732, 6.16, 6.12], [6.57, 6.749, 5.839], [5.032, 7.98, 9.156], [3.713, 6.039, 6.012], [9.44, 8.628, 7.675], [3.912, 6.239, 7.616], [3.112, 4.297, 10.294], [4.562, 9.508, 9.084], [3.354, 6.794, 13.339], [8.556, 4.02, 8.437], [9.779, 0.637, 7.624], [1.178, 4.732, 14.71], [8.811, 6.156, 16.809], [2.232, 6.563, 5.619], [1.483, 1.464, 11.067], [5.408, 5.273, 9.519], [10.269, 8.826, 11.967], [5.032, 2.543, 10.262], [0.747, 7.655, 11.438], [7.074, 5.351, 5.189], [8.817, 5.601, 8.76], [8.563, 3.232, 9.852], [9.993, 3.36, 5.951], [0.154, 4.751, 10.142], [3.572, 0.015, 10.227], [3.708, 4.437, 5.664], [0.808, 9.945, 9.365], [3.584, 1.677, 6.272], [0.815, 6.372, 12.401], [7.146, 3.866, 5.857], [4.878, 8.629, 12.21], [2.563, 9.342, 13.508], [8.786, 9.97, 9.965], [3.334, 8.274, 12.631], [5.812, 2.971, 5.627], [4.179, 9.742, 15.928], [0.698, 6.761, 22.758], [7.702, 6.761, 22.751], [4.202, 0.142, 21.28], [5.951, 2.807, 22.381], [7.701, 0.144, 21.282], [5.951, 4.277, 20.988], [9.453, 6.806, 20.795], [9.45, 2.806, 22.388], [4.037, 1.209, 14.127], [4.837, 9.133, 17.705], [8.454, 3.91, 14.71], [2.319, 6.647, 18.647], [5.952, 6.805, 20.795], [9.452, 4.278, 20.997], [1.972, 3.736, 16.41], [6.051, 4.896, 16.217], [5.284, 3.427, 18.317], [9.342, 10.021, 18.318], [7.702, 5.392, 21.278], [7.697, 3.954, 22.808], [2.538, 5.421, 17.106], [0.701, 5.394, 21.284], [2.436, 0.235, 14.955], [6.064, 2.619, 15.288], [0.547, 7.69, 17.802], [9.741, 5.418, 15.275], [2.301, 1.108, 18.561], [10.275, 3.254, 12.088], [7.823, 2.923, 17.838], [2.448, 1.558, 20.798], [2.45, 9.53, 20.997], [9.877, 2.874, 18.348], [0.733, 10.498, 19.147], [3.167, 8.427, 18.343], [0.699, 0.144, 21.284], [5.953, 1.554, 20.798], [5.829, 5.498, 18.25], [2.447, 6.808, 20.8], [8.284, 4.983, 11.739], [4.201, 5.393, 21.279], [8.415, 8.343, 18.776], [4.203, 6.759, 22.754], [4.11, 5.725, 19.2], [9.45, 9.529, 20.992], [4.202, 3.952, 22.806], [4.262, 0.459, 19.023], [5.952, 9.526, 20.991], [5.526, 0.618, 15.214], [10.38, 3.94, 16.748], [7.664, 5.46, 19.146], [0.7, 1.512, 22.759], [8.416, 6.494, 14.199], [9.32, 6.66, 18.669], [2.451, 2.806, 22.384], [2.61, 1.643, 16.624], [7.7, 9.203, 22.808], [0.698, 9.204, 22.809], [1.448, 2.892, 18.515], [5.766, 7.422, 17.525], [6.141, 1.74, 18.682], [2.45, 8.057, 22.385], [4.202, 9.201, 22.808], [0.701, 3.954, 22.811], [7.777, 0.464, 19.186], [7.701, 1.512, 22.758], [6.104, 0.408, 17.151], [4.2, 1.51, 22.753], [2.451, 4.279, 20.995], [9.45, 1.557, 20.801], [5.951, 8.055, 22.381], [9.45, 8.056, 22.381], [0.582, 5.594, 19.215], [9.854, 1.276, 17.392], [7.469, 3.52, 16.184], [7.996, 7.699, 15.745], [0.542, 7.248, 15.183], [7.544, 5.128, 13.379], [2.956, 5.785, 11.417], [6.465, 9.812, 14.102], [1.312, 1.582, 13.984], [5.785, 4.682, 13.592], [2.986, 2.68, 13.669], [1.499, 3.457, 10.592], [0.226, 1.571, 12.552], [1.727, 6.332, 14.02], [9.374, 9.081, 16.415], [3.663, 3.862, 15.072]]}, "structure_after_r2SCAN": {"cell_angstrom": [10.5, 10.5, 28.0], "elements": "Si Si Si Si O Si O O O O O O O O Si O Si O O O O Si Si O Si O Si Si O Si O Si O O Si O O Si Si O Si O O O Si O Si O O O O O O O O Si O O O Si O O O O O O Si O O O Si O O O O Hf Hf Hf O O Hf O Hf O Hf O O Hf O O Hf Hf O O Hf Hf O O Hf Hf O O O O Hf O O Hf O Hf O O Hf O O O O O O O Hf O O O O Hf Hf O O O O O Hf Hf O O O O O O O O Hf Hf O O Ga Li O Ga Li O O O Li Li Ga Ga O O", "tags": "1011010101001010100110011001000000101001000111001101111100101101010111101222222221111221111221211111112211122121212122121112112122111222121222221111111111111111", "positions_angstrom": [[6.097, 9.637, 12.586], [0.029, 0.477, 6.18], [5.074, 1.009, 10.516], [1.853, 0.584, 9.822], [0.359, 4.674, 5.541], [9.347, 4.082, 11.073], [9.82, 3.483, 7.563], [9.159, 0.654, 12.328], [0.684, 6.24, 7.75], [7.459, 9.094, 11.917], [0.181, 1.954, 5.528], [3.672, 9.9, 7.832], [0.122, 7.335, 9.983], [10.15, 7.222, 5.552], [4.394, 3.938, 9.496], [7.643, 7.976, 5.63], [10.348, 6.014, 9.123], [6.54, 6.491, 7.428], [8.519, 3.264, 5.26], [5.761, 0.069, 9.356], [2.306, 8.138, 11.313], [5.299, 6.483, 8.44], [2.772, 0.63, 7.23], [5.689, 0.605, 11.916], [8.905, 9.766, 11.588], [7.267, 3.893, 7.482], [9.726, 9.904, 8.701], [5.162, 4.193, 15.052], [4.418, 3.445, 7.931], [9.18, 8.419, 6.056], [9.658, 9.838, 5.38], [4.358, 3.107, 6.361], [4.987, 6.878, 5.349], [2.139, 1.494, 8.459], [0.242, 8.544, 16.375], [1.559, 10.446, 6.388], [1.309, 9.708, 16.227], [0.732, 6.16, 6.12], [6.57, 6.749, 5.839], [5.029, 7.989, 9.144], [3.713, 6.039, 6.012], [9.44, 8.628, 7.675], [3.912, 6.239, 7.616], [3.07, 4.347, 10.264], [4.551, 9.517, 9.096], [3.268, 6.876, 13.399], [8.556, 4.02, 8.437], [9.779, 0.637, 7.624], [1.08, 4.826, 14.77], [8.717, 6.319, 16.857], [2.232, 6.563, 5.619], [1.45, 1.458, 11.063], [5.406, 5.27, 9.51], [10.186, 8.84, 11.96], [4.968, 2.561, 10.261], [0.698, 7.688, 11.463], [7.074, 5.351, 5.189], [8.817, 5.601, 8.76], [8.548, 3.255, 9.859], [9.993, 3.36, 5.951], [0.133, 4.776, 10.16], [3.541, 0.018, 10.222], [3.708, 4.437, 5.664], [0.802, 9.94, 9.346], [3.584, 1.677, 6.272], [0.77, 6.419, 12.44], [7.146, 3.866, 5.857], [4.809, 8.685, 12.241], [2.519, 9.443, 13.553], [8.765, 9.97, 9.95], [3.261, 8.35, 12.686], [5.812, 2.971, 5.627], [4.106, 9.86, 15.979], [0.598, 6.951, 22.823], [7.601, 6.951, 22.816], [4.101, 0.332, 21.346], [5.85, 2.997, 22.446], [7.6, 0.334, 21.347], [5.85, 4.467, 21.053], [9.353, 6.996, 20.86], [9.35, 2.996, 22.453], [3.98, 1.332, 14.204], [4.754, 9.258, 17.769], [8.371, 4.01, 14.779], [2.223, 6.808, 18.71], [5.852, 6.995, 20.86], [9.351, 4.468, 21.062], [1.868, 3.874, 16.498], [5.972, 5.028, 16.26], [5.201, 3.567, 18.351], [9.248, 10.175, 18.368], [7.601, 5.582, 21.343], [7.596, 4.144, 22.873], [2.41, 5.577, 17.163], [0.601, 5.584, 21.349], [2.379, 0.339, 15.022], [5.984, 2.732, 15.362], [0.437, 7.858, 17.862], [9.646, 5.534, 15.355], [2.216, 1.257, 18.635], [10.278, 3.265, 12.062], [7.736, 3.089, 17.926], [2.347, 1.748, 20.863], [2.349, 9.72, 21.062], [9.773, 3.005, 18.429], [0.634, 10.679, 19.206], [3.067, 8.594, 18.391], [0.598, 0.334, 21.349], [5.852, 1.744, 20.863], [5.725, 5.631, 18.309], [2.347, 6.999, 20.865], [8.251, 4.984, 11.785], [4.1, 5.583, 21.344], [8.318, 8.509, 18.841], [4.102, 6.949, 22.819], [4.01, 5.882, 19.253], [9.349, 9.719, 21.057], [4.101, 4.142, 22.871], [4.177, 0.616, 19.087], [5.851, 9.717, 21.056], [5.467, 0.718, 15.271], [10.274, 4.089, 16.832], [7.561, 5.633, 19.204], [0.6, 1.702, 22.824], [8.326, 6.572, 14.216], [9.213, 6.819, 18.735], [2.35, 2.996, 22.449], [2.504, 1.756, 16.682], [7.599, 9.393, 22.874], [0.597, 9.394, 22.874], [1.351, 3.038, 18.552], [5.663, 7.549, 17.558], [6.033, 1.87, 18.751], [2.349, 8.247, 22.45], [4.101, 9.391, 22.873], [0.6, 4.144, 22.876], [7.693, 0.643, 19.246], [7.6, 1.702, 22.822], [6.018, 0.526, 17.214], [4.1, 1.7, 22.818], [2.35, 4.469, 21.06], [9.35, 1.748, 20.866], [5.851, 8.245, 22.446], [9.349, 8.246, 22.446], [0.484, 5.764, 19.278], [9.724, 1.428, 17.432], [7.381, 3.64, 16.261], [7.871, 7.781, 15.801], [0.439, 7.356, 15.238], [7.483, 5.17, 13.427], [2.902, 5.775, 11.528], [6.383, 9.896, 14.133], [1.254, 1.653, 14.002], [5.712, 4.75, 13.632], [2.902, 2.788, 13.782], [1.46, 3.468, 10.631], [0.191, 1.585, 12.566], [1.639, 6.431, 14.1], [9.266, 9.217, 16.452], [3.583, 3.988, 15.154]]}, "run_times": ["melt and quench of 2 cells with the learned potential PET-MAD, 64 runs (160 atoms): 3,092 to 6,317 s each on 4 vCPUs (AMD EPYC, Intel Xeon).", "r²SCAN relaxation, 128 runs (160 atoms): 94 to 675 s each on 16 vCPUs (AMD EPYC, Intel Xeon).", "HSE06 single point, 4 runs (160 atoms): 408 to 799 s each on 16 vCPUs (AMD EPYC, Intel Xeon)."]}